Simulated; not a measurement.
{"formula": "NbAuZn4", "space_group": "P6/mmm", "property": "relaxed structure and formation energy", "method": {"name": "r²SCAN", "program": "dft", "known_error": "On alloys and other crystals with few anions or none in our tests, it missed measured formation enthalpies by 0.05 eV per atom and volumes by 1.5% on average. Its competing phases and elements may have used any of our builds. Put on one zero, their energies agreed within 0.13 meV per atom in nine of ten, but about one magnetic run in fifty ended in another state."}, "notes": ["A learned potential took the relaxation's first steps, and DFT finished it. No distortion of lower symmetry was looked for, except any that an order of spins or orbitals brings, so the crystal may be unstable against one.", "The values with spin–orbit coupling rest on a further run, with no atom moved. All the others leave it out.", "The hull is built from a list of measured and predicted phases of these elements, in the same method. Most of those were relaxed by a learned potential and then loosely by DFT, which in a few left the potential's cell as it was.", "In our tests the cohesive energies of 22 transition metals missed by 0.4 eV per atom on average, and a compound carries its elements' errors in proportion.", "The states at the Fermi level are averaged over about 0.1 eV.", "The formation energy is relative to bcc Nb, fcc Au and hcp Zn.", "Our list of phases has no other structure of this formula, so none was compared."], "values": {"formation_energy_eV_per_atom": -0.126, "energy_above_hull_meV_per_atom": 88, "cohesive_energy_eV_per_atom": 2.75, "band_gap_eV": 0.0, "states_at_fermi_level_per_eV_per_atom": 0.35, "unenhanced_sommerfeld_coefficient_mJ_per_K2_per_mol_of_atoms": 0.83, "density_g_per_cm3": 10.02, "volume_Å3_per_atom": 15.23, "magnetic_order": "none", "formation_energy_with_spin_orbit_eV_per_atom": -0.132, "band_gap_with_spin_orbit_eV": 0.0, "states_at_fermi_level_with_spin_orbit_per_eV_per_atom": 0.36, "dimensions_of_bonding": 3, "is_polar": false, "nearest_neighbours_Å": {"Zn–Zn": 2.44, "Nb–Zn": 2.83, "Au–Zn": 2.87}, "neighbours": {"Nb": "12 Zn at 2.83 Å and 2 Au at 2.96 Å", "Au": "12 Zn at 2.87 Å and 2 Nb at 2.96 Å", "Zn": "5 Zn (3 at 2.44, 1 at 2.87 and 1 at 3.05 Å), 3 Nb at 2.83 Å and 3 Au at 2.87 Å"}, "lowest_mixture_of_other_formulas": [{"formula": "NbZn2", "space_group": "P6_3/mmc", "share_of_atoms": 0.5, "formation_energy_eV_per_atom": -0.232, "structure_is_from": "the Materials Project"}, {"formula": "Au2Zn3", "space_group": "Cmcm", "share_of_atoms": 0.278, "formation_energy_eV_per_atom": -0.211, "structure_is_from": "Alexandria"}, {"formula": "AuZn3", "space_group": "Pm-3n", "share_of_atoms": 0.222, "formation_energy_eV_per_atom": -0.18, "structure_is_from": "the Materials Project"}], "energy_above_that_mixture_meV_per_atom": 88}, "structure": {"cell": {"a": 4.219, "c": 5.928}, "sites": [["Nb", "1a", 0, 0, 0], ["Au", "1b", 0, 0, 0.5], ["Zn", "4h", "1/3", "2/3", 0.2424]], "relaxed_in": "r²SCAN", "before_relaxation": {"source": "a calculated one from the Alexandria database", "space_group": "P6/mmm", "cell": {"a": 4.276, "c": 5.969}, "sites": [["Nb", "1a", 0, 0, 0], ["Au", "1b", 0, 0, 0.5], ["Zn", "4h", "1/3", "2/3", 0.2425]]}}, "notes_on_the_results": {"notes": ["No lower state came from starting with parallel or opposed spins."]}, "run_times": {"relaxation_and_ground_state": ["The learned potential PET-MAD, first guess at the structure, which DFT may not use (6 atoms): 12 s on 4 vCPUs (AMD EPYC).", "r²SCAN single point, 8 runs: from 6 s (6 atoms, 486 k-points, light settings) to 21 s (12 atoms, 243 k-points, spin-polarised, light settings) on 4 vCPUs (Intel Xeon), summing to 94 s.", "r²SCAN single point, 2 runs (12 atoms, 300 k-points, spin-polarised, light settings): 8 to 12 s each on 16 vCPUs (AMD EPYC).", "r²SCAN relaxation (6 atoms, 567 k-points, 6 steps): 14 s on 4 vCPUs (Intel Xeon).", "r²SCAN single point with band energies (6 atoms, 700 k-points, bands at 198 k-points): 14 s on 4 vCPUs (Intel Xeon).", "r²SCAN single point with density of states (6 atoms, 245 k-points, 1,960-point k-mesh for the density of states): 14 s on 4 vCPUs (Intel Xeon).", "r²SCAN+SOC single point with density of states (6 atoms, 245 k-points, 1,960-point k-mesh for the density of states): 8 s on 16 vCPUs (AMD EPYC).", "Together these used 17 vCPU-minutes."]}}